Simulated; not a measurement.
{"material": "amorphous As₃₃Se₅₃S₁₄", "nominal_atomic_percent": {"As": 33.0, "S": 14.0, "Se": 53.0}, "how_its_cells_were_made": "A learned potential (a NEP) cooled 6 melts of about 100 atoms (starting temperature 1200 K) at 0.7 K/ps, under 0.3 GPa, and another, PET-MAD, annealed them. VASP, in r²SCAN+rVV10 without spin, then relaxed each glass's atoms and volume at 0 K. The melts were cooled under a load, which was chosen to bring six trial glasses near their measured densities. So fast a quench leaves more disorder than a real glass has, and the composition may really crystallise or unmix.", "cell": "Number 4 of 6. One cell's values scatter about the glass's.", "atoms_in_the_cell": {"As": 34, "S": 14, "Se": 54}, "structure": {"method": "A learned potential's quench, last relaxed in r²SCAN+rVV10 by our DFT code.", "cubic_cell_side_angstrom": 14.303, "positions_angstrom": {"As": [[6.06, 13.18, 8.75], [8.99, 4.72, 11.45], [7.29, 11.04, 0.87], [5.73, 2.55, 11.4], [2.9, 4.25, 3.49], [3.53, 2.07, 8.7], [13.83, 4.8, 3.92], [8.31, 6.85, 5.15], [0.06, 1.15, 9.32], [4.1, 11.19, 1.92], [10.87, 11.44, 5.44], [1.73, 7.09, 11.85], [9.83, 9.06, 7.95], [5.17, 8.54, 4.94], [1.57, 2.31, 0.67], [9.16, 0.01, 4.34], [6.31, 4.66, 3.54], [2.43, 5.26, 9.37], [11.82, 11.82, 8.83], [12.51, 8.98, 0.54], [9.36, 8.83, 12.91], [12.21, 3.12, 11.68], [5.93, 7.92, 11.98], [0.32, 9.44, 3.58], [11.29, 5.85, 13.89], [2.52, 11.11, 5.32], [7.54, 10.29, 10.22], [12.07, 2.06, 3.03], [2.2, 10.76, 10.79], [11.04, 13.67, 1.11], [4.45, 4.0, 13.95], [1.69, 9.03, 0.4], [2.25, 6.86, 5.82], [2.11, 0.17, 12.06]], "S": [[1.93, 11.97, 7.36], [3.93, 13.18, 9.62], [5.2, 4.71, 11.87], [9.81, 4.14, 13.51], [9.84, 3.7, 5.2], [10.88, 4.28, 10.26], [4.46, 5.74, 2.79], [7.31, 8.85, 5.61], [7.63, 1.19, 3.17], [9.91, 6.81, 8.19], [2.42, 3.33, 13.11], [8.89, 0.71, 6.53], [11.64, 9.58, 9.26], [10.01, 12.07, 7.45]], "Se": [[4.31, 13.51, 11.81], [2.64, 13.34, 4.37], [11.87, 4.43, 2.58], [8.89, 2.02, 1.57], [10.56, 12.86, 10.69], [6.44, 5.48, 5.84], [0.55, 9.21, 11.71], [5.23, 13.72, 6.56], [8.16, 2.79, 6.34], [1.46, 1.79, 7.46], [2.88, 11.0, 14.1], [10.13, 8.99, 0.91], [13.94, 3.4, 10.01], [13.21, 11.55, 6.03], [0.53, 13.41, 3.35], [9.11, 0.31, 14.26], [5.69, 9.39, 1.65], [12.33, 0.68, 7.99], [13.24, 11.22, 1.15], [3.27, 7.4, 10.03], [5.76, 2.0, 13.77], [0.95, 5.82, 7.57], [7.82, 6.36, 2.79], [12.61, 1.21, 0.86], [4.92, 10.96, 5.03], [8.88, 11.22, 2.75], [10.8, 9.04, 5.72], [3.51, 2.29, 2.13], [11.73, 6.23, 6.96], [12.06, 12.3, 13.69], [3.84, 8.24, 6.99], [10.96, 7.3, 11.97], [13.45, 13.76, 5.23], [2.46, 8.64, 2.69], [12.94, 7.94, 2.67], [14.25, 2.43, 4.09], [0.74, 12.62, 11.23], [5.76, 12.84, 1.18], [7.85, 12.31, 4.58], [1.98, 14.24, 0.13], [11.46, 3.96, 6.73], [3.21, 7.4, 13.76], [0.29, 8.29, 5.69], [7.61, 7.37, 13.63], [1.18, 5.24, 2.15], [5.06, 1.73, 6.86], [8.02, 2.6, 10.73], [6.24, 10.85, 8.27], [4.33, 4.37, 8.26], [10.77, 0.76, 9.73], [5.87, 10.33, 12.0], [7.24, 7.93, 9.89], [1.19, 10.29, 8.6], [13.29, 4.88, 13.0]]}}, "density": {"method": "The volume that VASP's r²SCAN+rVV10 gave after the learned potential's quench.", "known_error": "It was about 4% under the measured density in 32 chalcogenide glasses and films.", "g_per_cm3": 4.12}, "thermal_conductivity": {"method": "Calculated by the harmonic theory of Allen and Feldman, in r²SCAN+rVV10 without spin, by our plane-wave PAW DFT code. That relaxed the cell's atoms again at its volume, to 0.003 eV/Å, and found its force constants by perturbation theory, at 300 eV and Γ. They were interpolated to 4×4×4 wavevectors, with the long-ranged forces of the Born charges. A mode's diffusivity sums its couplings to the others by the heat flux, and we gave that sum's delta function a Gaussian's standard deviation of 0.4 meV, which is four spacings of the lower half of the modes. The modes have Bose–Einstein statistics, and the structure is frozen at every temperature. Anharmonicity, the long free paths of sound waves, any electrons' heat and a film's interfaces are left out.", "known_error": "It usually reads low, and it failed its check on changes. For about 35 chalcogenide glasses and films at room temperature, it gave a median of about 0.75 of the measured value, and 0.6 to 1.15 for eight in ten. Most bulk selenides read about 0.7, as did Ge₂Sb₂Te₅, the best-measured film, while one laboratory's films and two Te-rich glasses mostly read high. It followed the changes among bulk Ge–Ga–Se glasses, but among like tellurides it did worse than assuming none. Other temperatures are unchecked, and many such glasses soften or crystallise below 600 K.", "at_300_k_w_per_m_k": 0.148, "along_x_y_and_z_at_300_k_w_per_m_k": [0.146, 0.167, 0.129], "by_temperature_w_per_m_k": {"100 K": 0.133, "150 K": 0.141, "200 K": 0.145, "250 K": 0.146, "300 K": 0.148, "400 K": 0.149, "500 K": 0.149, "600 K": 0.149}}, "dielectric_response": {"method": "Perturbation theory in r²SCAN+rVV10 by our DFT code, on one shifted k-point, with the ions' part from the harmonic modes at Γ. One soft mode can dominate that part in a cell.", "known_error": "These weren't checked against measurements, and defect levels in a quenched cell's gap can inflate them. In 99 chalcogenide cells the electronic constant was a median 6% above that of a method in VASP, and the static one 9%.", "electronic_dielectric_constant": 7.42, "static_dielectric_constant": 9.98, "mean_born_charges_e": {"As": 1.81, "S": -1.12, "Se": -0.85}}, "run_times": ["r²SCAN+rVV10 relaxation, perturbation theory with a field and Allen–Feldman sums in our DFT code (102 atoms): 1,550 s on 16 vCPUs (AMD EPYC)."]}